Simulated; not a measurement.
{"formula": "Cs2CdZrS4", "space_group": "Fddd", "property": "refractive index and optical absorption", "method": {"name": "r²SCAN+rVV10 by independent particles, moved to HSE06's gap, without excitons, local fields, phonons or spin–orbit coupling", "program": "dft", "known_error": "In our tests on 54 crystals with direct gaps over 1.2 eV, it missed the refractive index measured below the gap by 3% on average, while Abbe numbers were about a quarter too high, and absorption near the edge was often only half the measured."}, "notes": ["The onsets share the error of HSE06's gap. In our tests on 150 semiconductors to which it gave 1 to 4 eV, HSE06 missed the measured gap by 0.3 eV on average, and was up to about 1 eV too narrow in ionic ones.", "The remaining notes are on the crystal's structure and ground state.", "The gap in r²SCAN+rVV10 is typically 20 to 30% too narrow, by our tests."], "structure": {"origin_choice": 2, "cell": {"a": 6.179, "b": 14.11, "c": 24.697}, "sites": [["Cs", "16g", 0.125, 0.125, 0.4462], ["Cd", "8a", 0.125, 0.125, 0.125], ["Zr", "8b", 0.125, 0.125, 0.625], ["S", "32h", 0.1069, 0.276, 0.9294]], "relaxed_in": "r²SCAN+rVV10", "starting_structure": "a calculated one from the Alexandria database"}, "values": {"refractive_index_at_long_wavelengths": 2.02, "electronic_permittivity": 4.1, "refractive_index_at_589_nm": 2.11, "refractive_index_at_589_nm_by_polarisation": {"along a": 2.17, "along b": 2.09, "along c": 2.06}, "birefringence_at_long_wavelengths": 0.096, "birefringence_at_589_nm": 0.11, "abbe_number": 17, "onset_of_direct_absorption_at_1_per_μm_eV": 4.31, "onset_above_band_gap_eV": 0.36, "onset_of_direct_absorption_at_10_per_μm_eV": 4.42, "direct_absorption_at_589_nm_per_μm": 0, "efficiency_of_an_ideal_solar_cell_0.5_μm_thick_by_direct_absorption_percent": 0.0}, "ground_state": {"method": "r²SCAN+rVV10", "program": "dft", "energy_above_hull_meV_per_atom": 77, "magnetic_order": "none"}, "notes_on_the_results": {"notes": ["Every transition is moved up by 0.59 eV, which makes the least direct gap 3.97 eV, as in HSE06. That is also its band gap, to within 0.02 eV.", "The transition across r²SCAN+rVV10's least direct gap, at Γ, is forbidden or nearly so: its Kane energy 2|p|²/m is under 0.01 eV. The first transition at that point whose mean Kane energy is 1 eV or more lies 0.48 eV higher.", "Direct absorption that is under 1 per μm, but can still matter in a thick piece, begins at the least direct gap of 3.97 eV.", "The polarisations' onsets lie close together: their spread, from where one reaches 1 per μm to where all do, is 0.04 eV.", "Up to 11 eV, the mean ε₂, smoothed by 0.1 eV, has a peak of 6.9 at 5.9 eV."]}, "run_times": {"this_property": ["HSE06 single point with band energies (16 atoms, 12 k-points, bands at 6 k-points): 18 s on 16 vCPUs (Intel Xeon).", "r²SCAN+rVV10 single point with independent-particle optics (16 atoms, 48 k-points, 24-point k-mesh for the optics, 177 bands, k·p interpolation between the k-points): 1.7 min on 4 vCPUs (Intel Xeon).", "r²SCAN+rVV10 single point with independent-particle optics (16 atoms, 48 k-points, 1 k-point for the optics, 48 empty bands): 84 s on 4 vCPUs (Intel Xeon).", "Together these used 17 vCPU-minutes."]}}